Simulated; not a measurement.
{"formula": "Sr2YCu2MnO7", "space_group": "Ima2", "property": "band gap and magnetic moments under pressure", "method": {"name": "r²SCAN+U (U = 1.7 eV on Mn), from cells of slightly less and more volume with the shape and atoms relaxed, at 0 K", "program": "dft", "known_error": "In our tests of r²SCAN on nine mostly stiff crystals without moments, the gap's dE/d ln V was on average 1.0 eV from the measured one and its dE/dP 7 meV per GPa, though a soft crystal's error per GPa can be many times that, and those tests say nothing of a magnet's slopes."}, "notes": ["The remaining notes are on the crystal's structure and ground state.", "r²SCAN binds monovalent Cu in oxides too weakly against divalent Cu and the metal, by about 0.1 eV for each Cu atom in our test against measurement. So it makes Cu₂O unstable against CuO and Cu, though the real one is stable.", "r²SCAN+U can choose the wrong magnetic order, or give one to a crystal that really has none."], "caution": "Some of these results are doubtful; see the notes after them.", "values": {"gap_slope_with_pressure_meV_per_GPa": -0.7, "gap_slope_with_log_volume_eV": 0.08, "least_direct_gap_slope_with_log_volume_eV": -1.4, "log_moment_slope_with_log_volume": 0.13, "hydrostatic_bulk_modulus_GPa": 125}, "structure": {"cell": {"a": 23.21, "b": 5.384, "c": 5.386}, "sites": [["Sr", "8c", 0.149, 0.0064, 0], ["Y", "4a", 0, 0, 0.0029], ["Cu", "8c", 0.0707, 0.5006, 0.0025], ["Mn", "4b", 0.25, 0.5666, 0.0451], ["O", "4b", 0.25, 0.5924, 0.3992], ["O", "8c", 0.0625, 0.2481, 0.7546], ["O", "8c", 0.0624, 0.7487, 0.7513], ["O", "8c", 0.1722, 0.0058, 0.4973]], "relaxed_in": "r²SCAN+U (U = 1.7 eV on Mn)", "starting_structure": "a calculated one from the Materials Project"}, "ground_state": {"method": "r²SCAN+U", "program": "dft", "energy_above_hull_meV_per_atom": 63, "band_gap_eV": 0.46, "magnetic_order": "ferrimagnetic"}, "notes_on_the_results": {"notes": ["With 2% less and more volume (steps of 0.02 in ln V), and the shape and atoms relaxed, in the same magnetic order, the pressure changes by +2.64 and −2.38 GPa, which is a bulk modulus of 125 GPa. Each 1% of volume changes a by 0.45%, b by 0.27% and c by 0.27%.", "The r²SCAN+U gap changes by −1 meV when squeezed and by +2 meV when stretched, so dE/d ln V is 0.08 eV and dE/dP is −0.7 meV per GPa.", "The least direct gap changes by +26 meV when squeezed and by −30 meV when stretched, so its dE/d ln V is −1.40 eV and its dE/dP is 11.2 meV per GPa.", "The integral of the spin density's size, which is 0.43 μB per atom, changes by −0.28% when squeezed and by +0.26% when stretched, so d ln m/d ln V is 0.13. The net moment doesn't change.", "A slope of under 1 eV in the volume is within the method's error, so even its sign is unsure.", "The remaining notes are on the crystal's structure and ground state.", "The crystal has moments on Cu, which has no U, and in our tests on such compounds the gap in r²SCAN+U was typically a third of HSE06's."]}, "run_times": {"this_property": ["r²SCAN+U relaxation in a fixed cell, 7 runs (26 atoms, 135 k-points, spin-polarised): from 59 s (1 step) to 8.1 min (5 steps) on 16 vCPUs, summing to 26 min.", "r²SCAN+U single point with band energies, 3 runs (26 atoms, 135 k-points, spin-polarised): from 88 s to 3.2 min (both of those: bands at 46 k-points) on 16 vCPUs (Intel Xeon), summing to 6.3 min.", "Together these used 8.7 vCPU-hours."]}}